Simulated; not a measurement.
{"formula": "CuTiTeO6", "space_group": "C2/c", "property": "refractive index and optical absorption", "method": {"name": "r²SCAN by independent particles, moved to HSE06's gap, without excitons, local fields, phonons or spin–orbit coupling", "program": "dft", "known_error": "We have no test on magnets, and in our tests on 54 other crystals with direct gaps over 1.2 eV, it missed the refractive index measured below the gap by 3% on average."}, "notes": ["The onsets share the error of HSE06's gap. In our tests on nine magnetic oxides of copper, HSE06's gap was always wider than the measured one, by 1.4 eV on average.", "The remaining notes are on the crystal's structure and ground state.", "r²SCAN can choose the wrong magnetic order, or give one to a crystal that really has none."], "caution": "Some of these results are doubtful; see the notes after them.", "structure": {"cell": {"a": 4.936, "b": 9.146, "c": 9.034, "beta": 91.41}, "sites": [["Cu", "4a", 0, 0, 0], ["Ti", "4e", 0, 0.3042, 0.25], ["Te", "4e", 0, 0.6293, 0.25], ["O", "8f", 0.1605, 0.4719, 0.364], ["O", "8f", 0.1799, 0.144, 0.3711], ["O", "8f", 0.1852, 0.2237, 0.8612]], "relaxed_in": "r²SCAN", "starting_structure": "a calculated one from the Alexandria database"}, "values": {"refractive_index_at_long_wavelengths": 2.09, "electronic_permittivity": 4.37, "refractive_index_at_589_nm": 2.15, "refractive_index_at_589_nm_by_polarisation": {"nearly perpendicular to the ab plane": 2.09, "along b": 2.15, "at 5° from a": 2.22}, "birefringence_at_long_wavelengths": 0.128, "birefringence_at_589_nm": 0.128, "abbe_number": 23, "onset_of_direct_absorption_at_1_per_μm_eV": 3.65, "onset_above_band_gap_eV": 0.18, "onset_of_direct_absorption_at_10_per_μm_eV": 3.77, "direct_absorption_at_589_nm_per_μm": 0, "efficiency_of_an_ideal_solar_cell_0.5_μm_thick_by_direct_absorption_percent": 0.7}, "ground_state": {"method": "r²SCAN", "program": "dft", "energy_above_hull_meV_per_atom": 67, "magnetic_order": "antiferromagnetic"}, "notes_on_the_results": {"notes": ["Every transition is moved up by 2.22 eV, which makes the least direct gap 3.62 eV, as in HSE06. The band gap in HSE06 is 3.47 eV, and without phonons nothing is absorbed between the two.", "The transition across r²SCAN's least direct gap is forbidden or nearly so: its Kane energy 2|p|²/m is under 0.01 eV. No transition at that point up to 3.0 eV higher has a mean Kane energy of 1 eV.", "Some polarisation reaches 1 per μm at 3.63 eV, and at 3.80 eV all of them do, a spread of 0.17 eV. The first polarisation lies at 24° from c and the last at 30° from a, 85° apart.", "Up to 11 eV, the mean ε₂, smoothed by 0.1 eV, has peaks of 1.7 at 4.1 eV, 5.1 at 6.4 eV, 3.4 at 9.0 eV and 4.1 at 10.2 eV.", "The shift exceeds the gap that it corrects, so the strength of the absorption near the edge is uncertain. Where that absorption is strong, the index is uncertain too, even at long wavelengths. In a magnet one shift for all transitions is crude, and those within an ion's own shell, which colour many such crystals, are missing. If p, d or f levels of Te form a band edge, spin–orbit coupling mixes them, which can brighten a weak or forbidden transition, though not one that parity forbids, and can shrink the spread between polarisations.", "The remaining notes are on the crystal's structure and ground state.", "The crystal's relaxation began in space group P-31c with 18 atoms in the primitive cell, and didn't keep that symmetry.", "The crystal lies 67 meV per atom above another structure of this formula, one from our own calculations in space group Pc.", "Without a U, the gap in r²SCAN of a compound with moments on an open d shell can be several times too narrow."]}, "run_times": {"this_property": ["HSE06 single point with band energies (36 atoms, 20 k-points, bands at 7 k-points, spin-polarised): 1.8 min on 16 vCPUs (AMD EPYC).", "r²SCAN single point with independent-particle optics (36 atoms, 192 k-points, 280 bands, k·p interpolation between the k-points, spin-polarised): 4.3 min on 16 vCPUs (AMD EPYC).", "r²SCAN single point with independent-particle optics (36 atoms, 192 k-points, 1 k-point for the optics, 65 empty bands, spin-polarised): 99 s on 16 vCPUs (AMD EPYC).", "Together these used 2.1 vCPU-hours."]}}